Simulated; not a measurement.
{"material": "amorphous Ge₁₈S₈₂", "nominal_atomic_percent": {"Ge": 18.0, "S": 82.0}, "how_its_cells_were_made": "A learned potential (a NEP) cooled 6 melts of about 100 atoms (starting temperature 1200 K) at 0.7 K/ps, under 0.3 GPa, and another, PET-MAD, annealed them. VASP, in r²SCAN+rVV10 without spin, then relaxed each glass's atoms and volume at 0 K. The melts were cooled under a load, which was chosen to bring six trial glasses near their measured densities. So fast a quench leaves more disorder than a real glass has, and the composition may really crystallise or unmix.", "cells": 6, "density": {"method": "The volume that VASP's r²SCAN+rVV10 gave after the learned potential's quench.", "known_error": "It was about 4% under the measured density in 32 chalcogenide glasses and films.", "g_per_cm3": 2.36}, "thermal_conductivity": {"method": "Calculated by the harmonic theory of Allen and Feldman, in r²SCAN+rVV10 without spin, by our plane-wave PAW DFT code. That relaxed each cell's atoms again at its volume, to 0.003 eV/Å, and found its force constants by perturbation theory, at 300 eV and Γ. They were interpolated to 4×4×4 wavevectors, with the long-ranged forces of the Born charges. A mode's diffusivity sums its couplings to the others by the heat flux, and we gave that sum's delta function a Gaussian's standard deviation of 0.64 to 0.65 meV, which is four spacings of the lower half of the modes. The modes have Bose–Einstein statistics, and the structure is frozen at every temperature. Anharmonicity, the long free paths of sound waves, any electrons' heat and a film's interfaces are left out.", "known_error": "It usually reads low, and it failed its check on changes. For about 35 chalcogenide glasses and films at room temperature, it gave a median of about 0.75 of the measured value, and 0.6 to 1.15 for eight in ten. Most bulk selenides read about 0.7, as did Ge₂Sb₂Te₅, the best-measured film, while one laboratory's films and two Te-rich glasses mostly read high. It followed the changes among bulk Ge–Ga–Se glasses, but among like tellurides it did worse than assuming none. Other temperatures are unchecked, and many such glasses soften or crystallise below 600 K.", "numerical_tests": "In tests on about ten chalcogenide cells, another k-point moved the value at 300 K by up to 4%, and the recommended 500 eV by about 1% at most. Leaving out the Born charges' forces lowered it by 2 to 6%. VASP's force constants, with our own sum, gave 7% more in one cell. Twice the atoms moved GeSe₂'s by −1 ± 3%.", "cautions": ["Some of these results are doubtful; see the notes after them."], "at_300_k_w_per_m_k": 0.164, "its_standard_error_over_the_cells": 0.003, "by_cell_at_300_k_w_per_m_k": {"1": 0.156, "2": 0.163, "3": 0.165, "4": 0.171, "5": 0.176, "6": 0.155}, "thermal_diffusivity_at_300_k_mm2_per_s": 0.126, "by_temperature_w_per_m_k": {"100 K": 0.137, "150 K": 0.151, "200 K": 0.158, "250 K": 0.162, "300 K": 0.164, "400 K": 0.167, "500 K": 0.168, "600 K": 0.169}, "notes_on_the_results": {"cautions": ["In cell 6, some interpolated modes away from Γ are imaginary, and are left out.", "Cell 6: It had an imaginary mode of 7.3 cm⁻¹ at Γ, and was pushed along that and relaxed again.", "Cell 6: It had an imaginary mode of 2.8 cm⁻¹ at Γ, and was pushed along that and relaxed again."]}}, "minimum_thermal_conductivity": {"method": "Cahill and Pohl's formula, for comparison, with the speeds of sound from Voigt's averages of VASP's r²SCAN+rVV10 elastic constants. For those a learned potential proposed how the ions follow a strain.", "known_error": "It reads high. For about 35 chalcogenides, the value at 300 K was a median 1.3 times the measured one, and 1.1 to 2.1 for eight in ten. Such cells' Young's moduli average about 14% under the measured ones, so the speeds are probably a little low.", "longitudinal_and_transverse_speeds_km_per_s": [2.45, 1.34], "at_300_k_w_per_m_k": 0.31, "at_high_temperature_w_per_m_k": 0.31}, "thermodynamics": {"method": "Our harmonic sums over the same r²SCAN+rVV10 modes of our DFT code, at constant volume.", "known_error": "They weren't checked against measurements. They leave out anharmonicity, expansion, the glass transition and the configurational entropy.", "heat_capacity_j_per_g_k": {"100 K": 0.319, "150 K": 0.418, "200 K": 0.484, "250 K": 0.526, "300 K": 0.554, "400 K": 0.585, "500 K": 0.602, "600 K": 0.611}, "vibrational_entropy_at_300_k_j_per_k_and_mole_of_atoms": 31.3, "zero_point_energy_mev_per_atom": 43.4}, "vibrations": {"method": "Our sums over the same harmonic r²SCAN+rVV10 modes and Allen–Feldman diffusivities of our DFT code, with the cells pooled. A participation ratio is 1 where all atoms share a mode's energy equally.", "known_error": "They weren't checked against measurements. In four cells of various glasses, VASP's wavenumbers agreed within about 5 cm⁻¹ (root mean square). So small a cell describes the lowest band poorly, and overstates a localised mode's participation ratio.", "columns": ["per cent of the modes", "their mean diffusivity in mm²/s", "per cent of the conductivity at 300 K", "their mean participation ratio at Γ", "per cent of the infrared intensity at Γ, by the Born charges of every cell"], "by_wavenumber_per_cm": {"0 to 50": [10.0, 0.37, 33.7, 0.46, 0.1], "50 to 100": [15.8, 0.224, 31.8, 0.46, 0.9], "100 to 150": [14.0, 0.134, 16.6, 0.39, 3.6], "150 to 200": [11.3, 0.081, 7.9, 0.29, 5.9], "200 to 250": [7.5, 0.03, 1.9, 0.14, 2.6], "250 to 300": [1.9, 0.003, 0.1, 0.06, 0.5], "300 to 350": [6.9, 0.02, 1.0, 0.09, 14.1], "350 to 400": [13.6, 0.054, 5.1, 0.18, 53.9], "400 to 450": [9.5, 0.027, 1.7, 0.12, 15.3], "450 to 500": [7.9, 0.004, 0.2, 0.04, 2.8], "500 to 550": [1.4, 0.001, 0.0, 0.03, 0.3], "550 to 600": [0.1, 0.002, 0.0, 0.03, 0.0]}}, "dielectric_response": {"method": "Perturbation theory in r²SCAN+rVV10 by our DFT code, on one shifted k-point, with the ions' part from the harmonic modes at Γ. One soft mode can dominate that part in a cell, so these are medians over every cell.", "known_error": "These weren't checked against measurements, and defect levels in a quenched cell's gap can inflate them. In 99 chalcogenide cells the electronic constant was a median 6% above that of a method in VASP, and the static one 9%.", "electronic_dielectric_constant": 4.46, "static_dielectric_constant": 5.47, "mean_born_charges_e": {"Ge": 2.42, "S": -0.53}}, "run_times": ["r²SCAN+rVV10 relaxation, perturbation theory with a field and Allen–Feldman sums in our DFT code, 6 runs (100 atoms): 480 to 1,662 s each on 16 vCPUs (AMD EPYC)."]}